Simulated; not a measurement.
{"guest": "Cl", "face": "RuAl(100)", "about": "Cl on the face and between the atoms under it. That bears on whether it gathers at the face of a growing film of RuAl, or is buried in it. The face was cut from the crystal with a = 2.99 Å, with Al outermost.", "coverage": "1 Cl atom in the cell, or 1.4 on each nm²", "method": "Plane-wave PAW DFT in VASP 6.6.1, with its usual datasets at 450 eV. rev-vdW-DF2 made the structures, from the proposals of the learned potential PET-MAD. RPBE, BEEF-vdW and r²SCAN+rVV10 are single points on those, with all lengths scaled to each one's own lattice. The face is an ideal one, in a small cell with no other defect, and energies are electronic unless they say otherwise. The slab is Al40Ru32, 11.8 Å thick with its lowest 24 atoms held, in a cell of 0.72 nm² by 25.5 Å. Its k-mesh is 3×3 for structures and 4×4 shifted for energies, which are extrapolated from a Gaussian smearing of 0.2 eV, and have a dipole correction. The slab's runs have no spin, and each state was tested for a magnet from one start in rev-vdW-DF2. Against rev-vdW-DF2's, lengths are +1.0% in RPBE, +0.6% in BEEF-vdW, -0.4% in r²SCAN+rVV10. A depth is measured from the surface that a ball of radius 4 Å traces as it rolls over the film's nuclei. An atom is on the face where that is negative, shallow down to 2.15 Å, and deep from there to 4.3 Å.", "search": "PET-MAD relaxed 52 starts of the atom, on the face and under it, and found 4 minima that leave the other atoms on their sites. DFT relaxed the lowest few of each zone, and also started in up to three shallow holes where PET-MAD has no minimum. A zone's state is the lowest that ended there. Any structure in which whole planes of the film had slid was set aside, even if lower, since these values are for the unfaulted film. PET-MAD then tried 39 bands between near minima, and 48 pushes of the atom. A top is the highest saddle that DFT converged on the lowest route that was found between two states, and was followed down on both sides. A route may begin at any site on the face whose depth is less than −0.8 Å, since moves along the face are taken to be easier. A lower state or route may exist, and a hop this near the face needn't have the bulk's barrier. Last, as a test, each buried state with a film atom over 0.6 Å off its clean site was shaken at random, by about 0.08 Å an atom, and relaxed again. One such shake can miss an unstable state.", "known_errors": ["Our check against measurements, mostly quoted ones, had only lone atoms in pure metals, with no halogen and only two on a lattice site. It added the interstitials' zero-point energies. For the deepest H's energy against the enthalpy of solution in the bulk, in 14 cases (H), rev-vdW-DF2 was off by a mean 0.11 eV (24% of their mean size), and by 21% in the changes between them, which met our mark. The first figure is 42% in RPBE, 52% in BEEF-vdW and 23% in r²SCAN+rVV10. For the face's state against the deepest, beside the enthalpy of segregation, in 15 cases (C, S, Si and H), rev-vdW-DF2 was off by a mean 0.29 eV (23% of their mean size), and by 56% in the changes between them, which missed our mark. The first figure is 25% in RPBE, 25% in BEEF-vdW and 30% in r²SCAN+rVV10. Those on a lattice site were off by 0.70 eV (50%) and 0.75 eV (79%), against measurements that we had marked beforehand as weak.", "For the barriers against measured ones, most of which are of diffusion in the bulk and were set beside the inner hop's, in 15 cases (C, H, N and O), rev-vdW-DF2 was off by a mean 0.24 eV (18% of their mean size), and by 34% in the changes between them, which missed our mark. The first figure is 17% in RPBE, 19% in BEEF-vdW and 19% in r²SCAN+rVV10.", "In random samples, the differences between a case's states and tops moved by a mean 0.01 eV (1% of their mean size) and at most 0.10 eV, in 174 cases, with two more k-points each way in rev-vdW-DF2. Lone atoms' formation energies then moved by a mean 0.01 eV (1% of their mean size) and at most 0.14 eV, in 171 cases. The Bader charges' grid wasn't tested.", "Our DFT code, a second code with its own datasets, differed on the energies between states and tops by a mean 0.02 eV (1% of their mean size) and at most 0.14 eV, in 122 cases, and in r²SCAN+rVV10 by a mean 0.02 eV (1% of their mean size) and at most 0.15 eV, in 122 cases. It didn't repeat the formation energies.", "On lattice sites, a larger slab moved those differences in rev-vdW-DF2 by a mean 0.11 eV (13% of their mean size) and at most 0.53 eV, in 18 cases, and the formation energies by a mean 0.09 eV (5% of their mean size) and at most 0.59 eV, in 20 cases.", "Between the atoms, a larger slab moved those differences in rev-vdW-DF2 by a mean 0.08 eV (4% of their mean size) and at most 0.37 eV, in 9 cases, and the formation energies by a mean 0.05 eV (4% of their mean size) and at most 0.20 eV, in 9 cases.", "With three times the starts, on the same potential, 1 of 119 states and 1 of 15 tops were new or over 0.05 eV lower."], "states": {"on the face": {"formation_energy_eV": {"from": "HCl less ½ H2, in the gas", "rev-vdW-DF2": -1.99, "RPBE": -1.69, "BEEF-vdW": -1.99, "r²SCAN+rVV10": -2.03, "range": "0.34 eV, 18% of their mean size", "signs": "agree"}, "in_rev-vdW-DF2": {"depth_Å": -2.21, "height_over_the_clean_face's_outermost_atoms_Å": 2.43, "nearest_neighbours_Å": {"Al": [2.21]}, "bader_charge_e": -0.85, "largest_move_of_a_film_atom_Å": 0.22, "strain_energy_of_the_film_without_its_guests_on_the_structures_mesh_eV": 0.13, "wavenumbers_cm-1": "25 65 276", "it_and_its_neighbours_Å": "Cl 0.00 0.00 2.43; Al 0.00 0.00 0.21"}}, "shallow": {"formation_energy_eV": {"from": "HCl less ½ H2, in the gas", "rev-vdW-DF2": 4.75, "RPBE": 5.42, "BEEF-vdW": 5.11, "r²SCAN+rVV10": 5.28, "range": "0.67 eV, 13% of their mean size", "signs": "agree"}, "energy_over_that_on_the_face_eV": {"rev-vdW-DF2": 6.74, "RPBE": 7.1, "BEEF-vdW": 7.1, "r²SCAN+rVV10": 7.3, "range": "0.56 eV, 8% of their mean size", "signs": "agree"}, "in_rev-vdW-DF2": {"depth_Å": 2.03, "height_over_the_clean_face's_outermost_atoms_Å": -1.94, "nearest_neighbours_Å": {"Ru": [2.2, 2.42, 2.49], "Al": [2.29, 2.29]}, "bader_charge_e": -0.93, "largest_move_of_a_film_atom_Å": 1.46, "strain_energy_of_the_film_without_its_guests_on_the_structures_mesh_eV": 3.63, "wavenumbers_cm-1": "197 211 371", "it_and_its_neighbours_Å": "Cl 0.00 0.00 -1.94; Ru 0.34 -0.34 0.20; Al -2.04 -0.42 -2.91; Al 0.42 2.04 -2.91; Ru 0.34 -0.34 -4.32; Ru -1.67 1.67 -1.19"}}, "deep": {"formation_energy_eV": {"from": "HCl less ½ H2, in the gas", "rev-vdW-DF2": 5.35, "RPBE": 5.97, "BEEF-vdW": 5.77, "r²SCAN+rVV10": 5.61, "range": "0.62 eV, 11% of their mean size", "signs": "agree"}, "energy_over_that_on_the_face_eV": {"rev-vdW-DF2": 7.34, "RPBE": 7.65, "BEEF-vdW": 7.76, "r²SCAN+rVV10": 7.63, "range": "0.42 eV, 6% of their mean size", "signs": "agree"}, "in_rev-vdW-DF2": {"depth_Å": 4.28, "height_over_the_clean_face's_outermost_atoms_Å": -4.19, "nearest_neighbours_Å": {"Al": [2.12, 2.13], "Ru": [2.23, 2.23, 2.23, 2.24]}, "bader_charge_e": -1.01, "largest_move_of_a_film_atom_Å": 0.75, "strain_energy_of_the_film_without_its_guests_on_the_structures_mesh_eV": 3.78, "wavenumbers_cm-1": "371 371 374", "it_and_its_neighbours_Å": "Cl 0.00 0.00 -4.19; Al 0.01 0.00 -6.31; Al 0.01 0.00 -2.06; Ru -2.23 0.00 -4.14; Ru 0.01 -2.23 -4.14; Ru 0.01 2.23 -4.14; Ru 2.24 0.00 -4.14"}}}, "barriers": {"rates": "By transition-state theory for one atom, at kT/h over the highest in free energy of the top and the two states, with no tunnelling or count of equivalent paths. Only that atom vibrates, harmonically and as in rev-vdW-DF2, with modes under 50 cm⁻¹ raised to that. At a top it has the two modes across its own motion.", "°C": [200, 300, 400], "from the face to the shallow state": {"route": "PET-MAD's route has 4 saddles, of which DFT tried the highest 2. DFT tried the tops of 2 routes.", "inward": {"barrier_eV": {"rev-vdW-DF2": 7.59, "RPBE": 7.75, "BEEF-vdW": 7.8, "r²SCAN+rVV10": 8.41, "range": "0.82 eV, 10% of their mean size"}, "rev-vdW-DF2_zero_point_change_to_the_top_eV": 0.02, "rev-vdW-DF2_prefactor_at_300_°C_per_s": "3.5e+11", "log10_rate_constant_per_s": {"rev-vdW-DF2": [-69.5, -55.3, -45.4], "RPBE": [-71.2, -56.8, -46.6], "BEEF-vdW": [-71.6, -57.1, -47.0], "r²SCAN+rVV10": [-78.2, -62.5, -51.5], "range": [8.7, 7.2, 6.1]}}, "outward": {"barrier_eV": {"rev-vdW-DF2": 0.85, "RPBE": 0.65, "BEEF-vdW": 0.7, "r²SCAN+rVV10": 1.1, "range": "0.45 eV, 55% of their mean size"}, "rev-vdW-DF2_zero_point_change_to_the_top_eV": -0.01, "rev-vdW-DF2_prefactor_at_300_°C_per_s": "3.8e+12", "log10_rate_constant_per_s": {"rev-vdW-DF2": [3.6, 5.2, 6.3], "RPBE": [5.7, 6.9, 7.8], "BEEF-vdW": [5.2, 6.5, 7.4], "r²SCAN+rVV10": [0.9, 3.0, 4.4], "range": [4.8, 3.9, 3.4]}}, "top_in_rev-vdW-DF2": {"depth_Å": 1.04, "height_over_the_clean_face's_outermost_atoms_Å": -0.65, "nearest_neighbours_Å": {"Ru": [2.29, 2.35, 2.38], "Al": [2.61, 2.65, 2.66, 2.68]}, "bader_charge_e": -0.71, "largest_move_of_a_film_atom_Å": 2.63, "strain_energy_of_the_film_without_its_guests_on_the_structures_mesh_eV": 5.73, "wavenumbers_cm-1": "302 335", "it_and_its_neighbours_Å": "Cl 0.00 0.00 -0.65; Ru -0.01 -1.07 1.37; Ru -2.00 1.08 -1.23; Ru 2.07 1.04 -1.21; Al 0.04 1.19 -2.97; Al 1.11 1.15 1.47; Al -2.25 -1.10 0.24; Al 2.23 -1.23 0.20"}, "minima_on_its_two_sides_in_rev-vdW-DF2": {"outer": {"is": "with one of the film's atoms moved by over 1.5 Å", "depth_Å": 0.36, "eV_against_the_top_on_the_structures_mesh": -0.16}, "inner": {"is": "with one of the film's atoms moved by over 1.5 Å", "depth_Å": 1.64, "eV_against_the_top_on_the_structures_mesh": -0.56}}}, "from the shallow state to the deep state": {"route": "PET-MAD's route has 2 saddles, of which DFT tried the highest 2. DFT tried the tops of 2 routes.", "inward": {"barrier_eV": {"rev-vdW-DF2": 1.31, "RPBE": 1.26, "BEEF-vdW": 1.35, "r²SCAN+rVV10": 1.41, "range": "0.15 eV, 11% of their mean size"}, "rev-vdW-DF2_zero_point_change_to_the_top_eV": 0.0, "rev-vdW-DF2_prefactor_at_300_°C_per_s": "3.3e+12", "log10_rate_constant_per_s": {"rev-vdW-DF2": [-1.4, 1.0, 2.7], "RPBE": [-0.8, 1.5, 3.2], "BEEF-vdW": [-1.8, 0.7, 2.4], "r²SCAN+rVV10": [-2.4, 0.2, 2.0], "range": [1.6, 1.3, 1.2]}}, "outward": {"barrier_eV": {"rev-vdW-DF2": 0.71, "RPBE": 0.7, "BEEF-vdW": 0.69, "r²SCAN+rVV10": 1.08, "range": "0.39 eV, 49% of their mean size"}, "rev-vdW-DF2_zero_point_change_to_the_top_eV": -0.02, "rev-vdW-DF2_prefactor_at_300_°C_per_s": "7.6e+12", "log10_rate_constant_per_s": {"rev-vdW-DF2": [5.6, 6.9, 7.8], "RPBE": [5.6, 6.9, 7.8], "BEEF-vdW": [5.7, 7.0, 7.9], "r²SCAN+rVV10": [1.6, 3.6, 5.0], "range": [4.1, 3.4, 2.9]}}, "top_in_rev-vdW-DF2": {"depth_Å": 2.72, "height_over_the_clean_face's_outermost_atoms_Å": -2.8, "nearest_neighbours_Å": {"Ru": [2.2, 2.25, 2.29, 2.38], "Al": [2.2, 2.44]}, "bader_charge_e": -0.83, "largest_move_of_a_film_atom_Å": 1.52, "strain_energy_of_the_film_without_its_guests_on_the_structures_mesh_eV": 5.1, "wavenumbers_cm-1": "351 369", "it_and_its_neighbours_Å": "Cl 0.00 0.00 -2.80; Ru -1.52 -0.57 -4.29; Al 1.96 -0.74 -2.11; Ru 0.64 1.58 -4.26; Ru -1.49 -0.56 -1.16; Ru 0.67 1.52 -1.10; Al -1.71 1.74 -2.79"}, "minima_on_its_two_sides_in_rev-vdW-DF2": {"outer": {"is": "shallow", "depth_Å": 2.03, "eV_against_the_top_on_the_structures_mesh": -1.33}, "inner": {"is": "with one of the film's atoms moved by over 1.5 Å", "depth_Å": 3.23, "eV_against_the_top_on_the_structures_mesh": -0.47}}}}, "doubts": ["Some of these results are doubtful; see the notes after them."], "notes_on_the_results": {"doubts": ["The shallow state has one of the film's atoms 1.5 Å off its site, so its energy includes that rearrangement.", "The top before the shallow state may be too high, as another route couldn't be settled in DFT. Its proposed saddle didn't converge."]}, "run_times": ["rev-vdW-DF2 single points on a crystal at several volumes in VASP (2 atoms): 379 s on 16 vCPUs (AMD EPYC).", "RPBE single points on a crystal at several volumes in VASP (2 atoms): 29 s on 16 vCPUs (AMD EPYC).", "BEEF-vdW single points on a crystal at several volumes in VASP (2 atoms): 378 s on 16 vCPUs (AMD EPYC).", "r²SCAN+rVV10 single points on a crystal at several volumes in VASP (2 atoms): 96 s on 16 vCPUs (AMD EPYC).", "a search with the learned potential PET-MAD, 6 runs (72 to 73 atoms): 23 to 2,139 s each on 16 vCPUs (AMD EPYC, Intel Xeon).", "rev-vdW-DF2 relaxation of a slab in VASP, with the learned potential PET-MAD choosing the steps, 12 runs (72 to 73 atoms): 588 to 3,661 s each on 16 vCPUs (AMD EPYC, Intel Xeon).", "rev-vdW-DF2 single point on a slab in VASP, with Bader's charges by critic2, 6 runs (72 to 73 atoms): 616 to 1,143 s each on 16 vCPUs (AMD EPYC).", "RPBE, BEEF-vdW and r²SCAN+rVV10 single points on a slab in VASP, 6 runs (72 to 73 atoms): 2,327 to 4,469 s each on 16 vCPUs (AMD EPYC, Intel Xeon).", "rev-vdW-DF2 test for spin in VASP (72 atoms): 2,073 s on 16 vCPUs (AMD EPYC).", "rev-vdW-DF2 test for spin, force constants of a guest, and single point without it in VASP, 5 runs (73 atoms): 2,536 to 5,212 s each on 16 vCPUs (AMD EPYC, Intel Xeon).", "rev-vdW-DF2 search for a saddle in VASP, with the learned potential PET-MAD choosing the steps, 7 runs (73 atoms): 1,496 to 2,878 s each on 16 vCPUs (AMD EPYC, Intel Xeon).", "rev-vdW-DF2 relaxations from a saddle's two sides in VASP, with the learned potential PET-MAD choosing the steps, 3 runs (73 atoms): 3,823 to 5,737 s each on 16 vCPUs (AMD EPYC, Intel Xeon).", "rev-vdW-DF2 relaxation of a molecule, and its single points in four functionals, in VASP, 2 runs (2 atoms): 132 to 182 s each on 16 vCPUs (AMD EPYC)."]}